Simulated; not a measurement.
{"formula": "Na2Cu4S3", "space_group": "C2/m", "property": "point defect", "of": {"defect": "N on S's site", "site": ["S", "4i", 0.3509, 0, 0.4554]}, "method": {"name": "r²SCAN supercell at one k-point, searched from several starting structures in PBEsol, corrected for its size, and set against HSE06's band edges", "program": "VASP 6.6.1, with our DFT code for the band edges and the permittivity, and pydefect 0.10.1 for the correction", "known_error": "Twenty-four acceptors' levels were 0.26 eV from measured ones on average, and mostly too deep; formation energies were 0.5 eV off for Schottky and Frenkel pairs, nearly all in halides, and a like calculation of neutral oxygen vacancies was 0.8 eV off."}, "notes": ["N₂ is taken as no richer than at 1000 K and 1 bar, and all else is at 0 K.", "Only the nearest neighbours are listed, so longer bonds may be left out.", "The remaining notes are on the crystal's structure and ground state.", "r²SCAN puts Cu's and Ag's filled d levels too high, so such a compound's gap is typically 0.6 to 1.1 eV too narrow, and can close."], "caution": "Some of these results are doubtful; see the notes after them.", "values": {"host_band_gap_eV": 0.78, "stable_charges": [0, -1], "transition_levels": [{"charges": "0/-1", "above_valence_band_eV": 0.03, "below_conduction_band_eV": 0.74, "kind": "shallow acceptor"}], "formation_energy_with_fermi_level_at_valence_band_top_eV": {"0": 3.4, "-1": 3.43}, "formation_energy_with_fermi_level_in_mid_gap_eV": 3.04, "growth_for_these_energies": {"favours_the_defect": "most", "chemical_potentials_from_elements_at_0_K_eV": {"N": -1.03, "S": -0.75}, "in_equilibrium_with": ["the phases into which the crystal would decompose, in its place", "elemental Cu", "N₂ gas at 1000 K and 1 bar", "solid NaCu₅S₃ from our own calculations", "solid Na₃Cu₄S₄ from the Materials Project"]}}, "structure": {"cell": {"a": 15.959, "b": 3.798, "c": 10.198, "beta": 107.92}, "sites": [["Na", "4i", 0.1688, 0, 0.3423], ["Na", "4i", 0.3122, 0, 0.1573], ["Cu", "4i", 0.0896, 0, 0.0079], ["Cu", "4i", 0.0863, 0, 0.5869], ["Cu", "4i", 0.475, 0, 0.8676], ["Cu", "4i", 0.4843, 0, 0.6178], ["S", "4i", 0.0282, 0, 0.7722], ["S", "4i", 0.3355, 0, 0.8859], ["S", "4i", 0.3509, 0, 0.4554]], "relaxed_in": "r²SCAN", "starting_structure": "a measured one from the Crystallography Open Database"}, "ground_state": {"method": "r²SCAN", "program": "our DFT code", "energy_above_hull_meV_per_atom": 19, "magnetic_order": "none"}, "notes_on_the_results": {"notes": ["Charges from +1 to −1 were calculated, in a supercell of 54 atoms whose images lie 9.8 Å apart. There, at one mean-value k-point, away from Γ, VASP relaxed ten defect structures with PBEsol, and then, with r²SCAN, the best at each charge that the defect held. A relaxation stops, often at its first step in the second functional, once it is predicted to gain under 4 meV more in the first or 8 meV in the second, and that gain is counted. One that runs out of steps may have up to 50 meV left. The size correction (after Kumagai and Oba) uses a static permittivity of 10.3 to 16.0 by axis, from our DFT code's perturbation theory with r²SCAN. That functional gives this crystal a direct gap of only 0.13 eV, so the permittivity is a rough one, from a coarse k-mesh that avoids the points of high symmetry. Of three sites it is on the one that is lowest at a charge of −1, by 0.19 and 0.36 eV in PBEsol. Its other charges were started only there, and on another site its levels may differ.", "Aligned by the mean electrostatic potential, HSE06's valence-band top lies 0.61 eV below r²SCAN's, and its conduction-band bottom 0.02 eV above r²SCAN's, whose gap is 0.14 eV with the supercell's settings. Unless it is said below, a deep level stays put while those edges move, so its depth changes by that edge's shift.", "The level (0/−1) is shallow: no deeper state of its hole was found by a search that began in PBEsol, and a hydrogen-like model with a calculated band mass of 0.43 free-electron masses binds it by roughly 0.032 eV.", "At a charge of −1, it has 4 Cu at 1.85 to 2.03 Å and 2 Na at 2.49 to 2.89 Å, where S had 3 Cu at 2.25 Å and 4 Na at 2.78 to 2.91 Å (of which 2 Na are now 3.52 Å away), and lies 0.7 Å off the site.", "These energies put the crystal 19 meV per atom above its competing phases of other formulas, which is within the functional's error, so it is taken as level with them, which narrows the chemical potentials' range or fixes them."]}, "run_times": {"this_property": ["Our DFT code, r²SCAN single point (18 atoms, 36 k-points): 15 s on 4 vCPUs (AMD EPYC).", "Our DFT code, HSE06 single point, 2 runs (18 atoms, 60 k-points): 3.0 to 3.8 min each on 16 vCPUs (AMD EPYC).", "Our DFT code, HSE06 single point with band energies (18 atoms, 60 k-points, bands at 5 k-points): 6.9 min on 16 vCPUs (AMD EPYC).", "Our DFT code, r²SCAN single point with band energies (18 atoms, 60 k-points, bands at 4 k-points): 18 s on 4 vCPUs (AMD EPYC).", "Our DFT code, r²SCAN DFPT permittivity and Born charges with their ground state (18 atoms, 36 k-points): 5.8 min on 16 vCPUs (AMD EPYC).", "Our DFT code, r²SCAN DFPT Γ-point phonons with their ground state (18 atoms, 36 k-points): 30 min on 16 vCPUs (AMD EPYC).", "pydefect, finite-size charge corrections, 9 runs: 2 to 3 s each on 4 vCPUs (AMD EPYC), summing to 21 s.", "Its runs, timed or not, include those on the perfect crystal, and any on an element, but not those behind its hull of competing phases."]}}